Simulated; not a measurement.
{"formula": "Hf2MnFe3", "space_group": "R-3m", "property": "surface energy and work function", "of": {"face": "(0 1 -1 2)", "terminations": ["half a plane of Hf, with MnFe at 0.88 Å beneath it as cut", "half a plane of Hf, with 2 Fe at 0.88 Å beneath it as cut"]}, "method": {"name": "r²SCAN on a slab", "program": "dft", "known_error": "In our r²SCAN tests on four faces of Fe and Ni, work functions were 0.25 to 1.0 eV too low, and Fe's mean surface energy matched measurement; other magnets' are untested."}, "notes": ["The slab was started in the crystal's magnetic order, and no other was tried at the face.", "The surface stress is rough: in our test on one face of a metal, it went from 0.8 to 1.9 N/m with the mesh and the thickness.", "The moments are sizes, for each element's outermost atoms, however deep those lie. Each is within a sphere whose radius is about 0.4 of its atom's shortest bond, so a change in that bond at the face changes the value by that alone.", "The cut leaves half of one plane on each side, and a face that ends in a whole plane can have very different values.", "The cut breaks 30.2 Hf–Fe (2.92 to 2.96 Å), 10.1 Hf–Mn (2.91 Å), 8.0 Fe–Fe (2.48 Å), 8.0 Hf–Hf (3.04 to 3.09 Å) and 8.0 Mn–Fe (2.51 Å) bonds per nm², for the two new faces together.", "The slab's two sides differ, so its energy and stress are their means, and any pair of numbers is in the order of the terminations.", "The slab is bare and stoichiometric. A learned potential (PET-OMat) chose its cut and starting positions, from which r²SCAN relaxed it, with its middle held. A reconstruction may have been missed, and no other thickness was tried.", "The values leave out spin–orbit coupling.", "The remaining notes are on the crystal's structure and ground state.", "r²SCAN puts the magnetic metals Cr, Fe and Co too low in energy beside many of their compounds, so one that has been made can seem unstable, most of all where that element is among its competing phases.", "r²SCAN can give a metal moments that are too large, or that the real one lacks, and can choose the wrong order."], "structure": {"cell": {"a": 4.951, "c": 12.396}, "sites": [["Hf", "6c", 0, 0, 0.3755], ["Mn", "3a", 0, 0, 0], ["Fe", "9d", 0.5, 0, 0.5]], "relaxed_in": "r²SCAN", "starting_structure": "a calculated one from the Alexandria database", "slab": {"atoms": 36, "thickness_A": 10.6, "surface_cell": {"a": 7.05, "b": 7.05, "gamma": 89.2}}}, "values": {"mean_surface_energy_J_per_m2": 2.61, "work_function_eV": [3.79, 3.8], "mean_tensile_surface_stress_averaged_over_directions_N_per_m": 1.1, "outer_atoms_move_out_from_slab_middle_A": [{"Hf": -0.23}, {"Hf": -0.21}], "moment_within_spheres_of_topmost_atoms_μB": [{"Hf": 0.58, "Fe": 2.67, "Mn": 3.51}, {"Hf": 0.52, "Fe": 2.78, "Mn": {"least": 2.61, "greatest": 2.92}}], "their_moment_within_spheres_in_the_crystal_μB": [{"Hf": 0.64, "Fe": 2.37, "Mn": 2.73}, {"Hf": 0.64, "Fe": 2.37, "Mn": 2.73}]}, "ground_state": {"method": "r²SCAN", "program": "dft", "energy_above_hull_meV_per_atom": 14, "magnetic_order": "ferrimagnetic"}, "notes_on_the_results": {"notes": ["Another cut of this face gives 2.62 J/m², as the mean of its two sides.", "Another cut of this face gives 2.57 J/m²."]}, "run_times": {"this_property": ["The learned potential PET-OMat, first guess at the structure, which DFT may not use (6 atoms): 7 s on 4 vCPUs (AMD EPYC).", "The learned potential PET-OMat, screening and relaxations of candidate slabs, 4 runs (at most 96 atoms): from 28 s (1 face) to 2.2 min (12 faces) on 16 vCPUs, summing to 4.1 min.", "r²SCAN relaxation in a fixed cell, 6 runs (spin-polarised, cell with vacuum, 5 steps): from 46 s (18 atoms, 64 k-points) to 6.4 min (36 atoms, 36 k-points) on 16 vCPUs, summing to 20 min.", "r²SCAN single point, 12 runs (spin-polarised): from 37 s (6 atoms, 1,936 k-points) to 6.2 min (36 atoms, 77 k-points, cell with vacuum) on 16 vCPUs, summing to 29 min.", "Together these used 14 vCPU-hours.", "These runs were for 6 cuts of its faces together."]}}